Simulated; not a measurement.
{"formula": "GdScS3", "space_group": "Pnma", "property": "magnetic order and moments", "units": {"net spin moment": "μB per formula unit", "spin moment of Gd": "μB"}, "notes": ["An atom's calculated moment is the spin within a sphere whose radius is about 0.4 of its shortest bond. That isn't what is measured: in an ionic crystal it leaves out part of the ion's spin, a tenth in one test. So no difference from a measured moment is worked out.", "The measured volume is a single paper's, mostly at room temperature, and other papers' can differ from it by 1 or 2%.", "A ground state's magnetic order is among collinear orders.", "A ground state's net spin moment is of the spins alone.", "A ground state's spin moment of Gd is of the spin within an atomic sphere.", "A hybrid's magnetic order is among a few collinear orders from r²SCAN's search.", "The starting structure is a measured one from the Crystallography Open Database, with 20 atoms in the primitive cell.", "Each ground state has the lowest of a few collinear magnetic orders, which needn't be the real crystal's.", "A method without structure_from relaxed the crystal itself. Its time sums all of its runs on this crystal, with any search of magnetic orders. A method with structure_from starts from that ground state, whose runs its time leaves out, and so does one with relaxed_again_from, which then relaxes the crystal by its own method. Runs on elements and free atoms, which many crystals share, are mostly left out too. Machines differ, so like runs' times can differ severalfold. K-points are counted before symmetry."], "caution": "Some of these results are doubtful; see the notes after them.", "calculated": {"the local density approximation": [{"method": "LDA", "program": "our DFT code", "qualified_as": {"magnetic order": "undecided", "net spin moment": "in its own antiferromagnetic order"}, "values": {"magnetic order": "antiferromagnetic", "net spin moment": 0.0, "spin moment of Gd": 6.86}, "volume_above_measured_percent": -5.4, "vCPU_hours": 3.2, "longest_run": "Our DFT code, LDA single point (20 atoms, 96 k-points, spin-polarised): 1.7 min on 16 vCPUs (Intel Xeon)"}], "GGAs": [{"method": "AM05", "program": "VASP 6.6.1", "qualified_as": {"magnetic order": "undecided", "net spin moment": "in its own antiferromagnetic order"}, "caution": "Some of these results are doubtful; see the notes after them.", "values": {"magnetic order": "antiferromagnetic", "net spin moment": 0.0, "spin moment of Gd": 6.88}, "volume_above_measured_percent": -1.7}, {"method": "BLYP", "program": "our DFT code", "qualified_as": {"magnetic order": "undecided", "net spin moment": "in its own antiferromagnetic order"}, "values": {"magnetic order": "antiferromagnetic", "net spin moment": 0.0, "spin moment of Gd": 6.88}, "volume_above_measured_percent": 7.6, "vCPU_hours": 2.6, "longest_run": "Our DFT code, BLYP single point (20 atoms, 90 k-points, spin-polarised): 2.7 min on 16 vCPUs (Intel Xeon)"}, {"method": "PBE", "program": "VASP 6.6.1", "qualified_as": {"magnetic order": "undecided", "net spin moment": "in its own antiferromagnetic order"}, "values": {"magnetic order": "antiferromagnetic", "net spin moment": 0.0, "spin moment of Gd": 6.89}, "volume_above_measured_percent": 2.2}, {"method": "PBE", "program": "our DFT code", "qualified_as": {"magnetic order": "undecided", "net spin moment": "in its own antiferromagnetic order"}, "values": {"magnetic order": "antiferromagnetic", "net spin moment": 0.0, "spin moment of Gd": 6.89}, "volume_above_measured_percent": 2.1, "vCPU_hours": 2.2, "longest_run": "Our DFT code, PBE single point with band energies (20 atoms, 96 k-points, bands at 57 k-points, spin-polarised): 2.2 min on 16 vCPUs (Intel Xeon)"}, {"method": "PBEsol", "program": "our DFT code", "qualified_as": {"magnetic order": "undecided", "net spin moment": "in its own antiferromagnetic order"}, "values": {"magnetic order": "antiferromagnetic", "net spin moment": 0.0, "spin moment of Gd": 6.88}, "volume_above_measured_percent": -2.5, "vCPU_hours": 2.2, "longest_run": "Our DFT code, PBEsol single point (40 atoms, 12 k-points, spin-polarised, light settings): 57 s on 16 vCPUs (Intel Xeon)"}, {"method": "PBEsol", "program": "VASP 6.6.1", "qualified_as": {"magnetic order": "undecided", "net spin moment": "in its own antiferromagnetic order"}, "values": {"magnetic order": "antiferromagnetic", "net spin moment": 0.0, "spin moment of Gd": 6.88}, "volume_above_measured_percent": -2.4}, {"method": "revPBE", "program": "our DFT code", "qualified_as": {"magnetic order": "undecided", "net spin moment": "in its own antiferromagnetic order"}, "values": {"magnetic order": "antiferromagnetic", "net spin moment": 0.0, "spin moment of Gd": 6.9}, "volume_above_measured_percent": 4.7, "vCPU_hours": 2.0, "longest_run": "Our DFT code, revPBE single point (40 atoms, 8 k-points, spin-polarised, light settings): 60 s on 4 vCPUs (Intel Xeon)"}, {"method": "RPBE", "program": "our DFT code", "qualified_as": {"magnetic order": "undecided", "net spin moment": "in its own antiferromagnetic order"}, "values": {"magnetic order": "antiferromagnetic", "net spin moment": 0.0, "spin moment of Gd": 6.9}, "volume_above_measured_percent": 5.7, "vCPU_hours": 2.0, "longest_run": "Our DFT code, RPBE single point (20 atoms, 90 k-points, spin-polarised): 1.8 min on 16 vCPUs (Intel Xeon)"}], "GGAs with dispersion forces": [{"method": "BEEF-vdW", "program": "VASP 6.6.1", "qualified_as": {"magnetic order": "undecided", "net spin moment": "in its own antiferromagnetic order"}, "values": {"magnetic order": "antiferromagnetic", "net spin moment": 0.0, "spin moment of Gd": 6.89}, "volume_above_measured_percent": 3.7}, {"method": "optB86b-vdW", "program": "VASP 6.6.1", "qualified_as": {"magnetic order": "undecided", "net spin moment": "in its own antiferromagnetic order"}, "caution": "Some of these results are doubtful; see the notes after them.", "values": {"magnetic order": "antiferromagnetic", "net spin moment": 0.0, "spin moment of Gd": 6.89}, "volume_above_measured_percent": -0.3}, {"method": "optB88-vdW", "program": "VASP 6.6.1", "qualified_as": {"magnetic order": "undecided", "net spin moment": "in its own antiferromagnetic order"}, "caution": "Some of these results are doubtful; see the notes after them.", "values": {"magnetic order": "antiferromagnetic", "net spin moment": 0.0, "spin moment of Gd": 6.88}, "volume_above_measured_percent": 1.3}, {"method": "PBE+D3", "program": "our DFT code", "qualified_as": {"magnetic order": "undecided", "net spin moment": "in its own antiferromagnetic order"}, "values": {"magnetic order": "antiferromagnetic", "net spin moment": 0.0, "spin moment of Gd": 6.89}, "volume_above_measured_percent": -2.0, "vCPU_hours": 2.4, "longest_run": "Our DFT code, PBE+D3 single point with band energies (20 atoms, 96 k-points, bands at 68 k-points, spin-polarised): 2.0 min on 16 vCPUs (Intel Xeon)"}, {"method": "rev-vdW-DF2", "program": "VASP 6.6.1", "qualified_as": {"magnetic order": "undecided", "net spin moment": "in its own antiferromagnetic order"}, "caution": "Some of these results are doubtful; see the notes after them.", "values": {"magnetic order": "antiferromagnetic", "net spin moment": 0.0, "spin moment of Gd": 6.89}, "volume_above_measured_percent": -0.1}, {"method": "revPBE+D3", "program": "our DFT code", "qualified_as": {"magnetic order": "undecided", "net spin moment": "in its own antiferromagnetic order"}, "values": {"magnetic order": "antiferromagnetic", "net spin moment": 0.0, "spin moment of Gd": 6.88}, "volume_above_measured_percent": -3.5, "vCPU_hours": 1.9, "longest_run": "Our DFT code, revPBE+D3 single point (20 atoms, 96 k-points, spin-polarised): 72 s on 4 vCPUs (Intel Xeon)"}, {"method": "rVV10", "program": "VASP 6.6.1", "qualified_as": {"magnetic order": "undecided", "net spin moment": "in its own antiferromagnetic order"}, "values": {"magnetic order": "antiferromagnetic", "net spin moment": 0.0, "spin moment of Gd": 6.88}, "volume_above_measured_percent": 2.9}, {"method": "vdW-DF-cx", "program": "VASP 6.6.1", "qualified_as": {"magnetic order": "undecided", "net spin moment": "in its own antiferromagnetic order"}, "caution": "Some of these results are doubtful; see the notes after them.", "values": {"magnetic order": "antiferromagnetic", "net spin moment": 0.0, "spin moment of Gd": 6.89}, "volume_above_measured_percent": -1.6}, {"method": "vdW-DF2", "program": "VASP 6.6.1", "qualified_as": {"magnetic order": "undecided", "net spin moment": "in its own antiferromagnetic order"}, "caution": "Some of these results are doubtful; see the notes after them.", "values": {"magnetic order": "antiferromagnetic", "net spin moment": 0.0, "spin moment of Gd": 6.88}, "volume_above_measured_percent": 8.7}, {"method": "vdW-DF3-opt2", "program": "VASP 6.6.1", "qualified_as": {"magnetic order": "undecided", "net spin moment": "in its own antiferromagnetic order"}, "caution": "Some of these results are doubtful; see the notes after them.", "values": {"magnetic order": "antiferromagnetic", "net spin moment": 0.0, "spin moment of Gd": 6.89}, "volume_above_measured_percent": -0.7}], "meta-GGAs": [{"method": "LAK", "program": "VASP 6.6.1", "qualified_as": {"magnetic order": "undecided", "net spin moment": "in its own antiferromagnetic order"}, "values": {"magnetic order": "antiferromagnetic", "net spin moment": 0.0, "spin moment of Gd": 7.0}, "volume_above_measured_percent": 4.7}, {"method": "r²SCAN", "program": "our DFT code", "qualified_as": {"magnetic order": "undecided", "net spin moment": "in its own antiferromagnetic order"}, "values": {"magnetic order": "antiferromagnetic", "net spin moment": 0.0, "spin moment of Gd": 6.97}, "volume_above_measured_percent": 1.6, "vCPU_hours": 2.4, "longest_run": "Our DFT code, r²SCAN single point with band energies (20 atoms, 96 k-points, bands at 4 k-points, spin-polarised): 91 s on 16 vCPUs (Intel Xeon)"}, {"method": "r²SCAN", "program": "VASP 6.6.1", "qualified_as": {"magnetic order": "undecided", "net spin moment": "in its own antiferromagnetic order"}, "values": {"magnetic order": "antiferromagnetic", "net spin moment": 0.0, "spin moment of Gd": 6.97}, "volume_above_measured_percent": 1.5}, {"method": "r²SCAN", "program": "ABINIT 10.8.3", "qualified_as": {"magnetic order": "undecided", "net spin moment": "in its own antiferromagnetic order"}, "values": {"magnetic order": "antiferromagnetic", "net spin moment": 0.0, "spin moment of Gd": 6.98}, "volume_above_measured_percent": 2.0}, {"method": "r²SCAN+D3", "program": "our DFT code", "qualified_as": {"magnetic order": "undecided", "net spin moment": "in its own antiferromagnetic order"}, "values": {"magnetic order": "antiferromagnetic", "net spin moment": 0.0, "spin moment of Gd": 6.97}, "volume_above_measured_percent": -0.2, "vCPU_hours": 2.2, "longest_run": "Our DFT code, r²SCAN+D3 single point (20 atoms, 3×3×3 k-mesh, spin-polarised, light settings): 58 s on 4 vCPUs (Intel Xeon)"}, {"method": "r²SCAN+D4", "program": "our DFT code", "qualified_as": {"magnetic order": "undecided", "net spin moment": "in its own antiferromagnetic order"}, "values": {"magnetic order": "antiferromagnetic", "net spin moment": 0.0, "spin moment of Gd": 6.97}, "volume_above_measured_percent": 0.4, "vCPU_hours": 2.9, "longest_run": "Our DFT code, r²SCAN+D4 single point with band energies (20 atoms, 96 k-points, bands at 4 k-points, spin-polarised): 95 s on 16 vCPUs (Intel Xeon)"}, {"method": "r²SCAN+rVV10", "program": "our DFT code", "qualified_as": {"magnetic order": "undecided", "net spin moment": "in its own antiferromagnetic order"}, "values": {"magnetic order": "antiferromagnetic", "net spin moment": 0.0, "spin moment of Gd": 6.97}, "volume_above_measured_percent": 0.3, "vCPU_hours": 2.7, "longest_run": "Our DFT code, r²SCAN+rVV10 single point (20 atoms, 96 k-points, spin-polarised): 1.8 min on 16 vCPUs (Intel Xeon)"}], "functionals with a Hubbard U": [{"method": "PBEsol with its own U and V", "program": "our DFT code", "structure_from": "r²SCAN", "calculation": "linear response for U and V", "magnetic_order_of_its_ground_state": "antiferromagnetic, undecided", "values": {"spin moment of Gd": 6.89}, "vCPU_hours": 4.5, "longest_run": "Our DFT code, PBEsol+U+V self-consistent Hubbard parameters by DFPT with ground states and bands (20 atoms, 2×2×2 k-mesh, 2-point q-mesh, spin-polarised): 17 min on 16 vCPUs (Intel Xeon)"}, {"method": "r²SCAN with its own U and V", "program": "our DFT code", "structure_from": "r²SCAN", "calculation": "linear response for U and V in r²SCAN", "magnetic_order_of_its_ground_state": "antiferromagnetic, undecided", "values": {"spin moment of Gd": 6.97}, "vCPU_hours": 25, "longest_run": "Our DFT code, r²SCAN+U+V self-consistent Hubbard parameters by finite-difference linear response in the cell and a supercell, with ground states and bands (160 atoms, 1 k-point, spin-polarised): 25 min on 60 vCPUs (AMD EPYC)"}], "hybrid functionals": [{"method": "B3LYP", "program": "our DFT code", "qualified_as": {"magnetic order": "undecided", "net spin moment": "in its own antiferromagnetic order"}, "values": {"magnetic order": "antiferromagnetic", "net spin moment": 0.0, "spin moment of Gd": 6.98}, "volume_above_measured_percent": 5.6, "vCPU_hours": 9.8, "longest_run": "Our DFT code, B3LYP relaxation (20 atoms, 18 k-points, spin-polarised, 6 steps): 12 min on 16 vCPUs (Intel Xeon)"}, {"method": "HSE06", "program": "our DFT code", "qualified_as": {"magnetic order": "undecided", "net spin moment": "in its own antiferromagnetic order"}, "values": {"magnetic order": "antiferromagnetic", "net spin moment": 0.0, "spin moment of Gd": 6.99}, "volume_above_measured_percent": 1.4, "vCPU_hours": 9.0, "longest_run": "Our DFT code, HSE06 relaxation (20 atoms, 18 k-points, spin-polarised, 4 steps): 4.3 min on 16 vCPUs (Intel Xeon)"}, {"method": "HSE06+D3", "program": "our DFT code", "qualified_as": {"magnetic order": "undecided", "net spin moment": "in its own antiferromagnetic order"}, "values": {"magnetic order": "antiferromagnetic", "net spin moment": 0.0, "spin moment of Gd": 6.98}, "volume_above_measured_percent": -3.3, "vCPU_hours": 8.8, "longest_run": "Our DFT code, HSE06+D3 single point (20 atoms, 18 k-points, spin-polarised): 7.4 min on 16 vCPUs (Intel Xeon)"}, {"method": "HSEsol", "program": "our DFT code", "qualified_as": {"magnetic order": "undecided", "net spin moment": "in its own antiferromagnetic order"}, "values": {"magnetic order": "antiferromagnetic", "net spin moment": 0.0, "spin moment of Gd": 6.99}, "volume_above_measured_percent": -1.6, "vCPU_hours": 27, "longest_run": "Our DFT code, HSEsol relaxation (20 atoms, 18 k-points, spin-polarised, 6 steps): 35 min on 16 vCPUs (Intel Xeon)"}, {"method": "PBE0", "program": "our DFT code", "qualified_as": {"magnetic order": "undecided", "net spin moment": "in its own antiferromagnetic order"}, "values": {"magnetic order": "antiferromagnetic", "net spin moment": 0.0, "spin moment of Gd": 6.99}, "volume_above_measured_percent": 1.3, "vCPU_hours": 9.8, "longest_run": "Our DFT code, PBE0 single point (20 atoms, 18 k-points, spin-polarised): 8.8 min on 16 vCPUs (Intel Xeon)"}, {"method": "r²SCAN0", "program": "our DFT code", "qualified_as": {"magnetic order": "undecided", "net spin moment": "in its own antiferromagnetic order"}, "values": {"magnetic order": "antiferromagnetic", "net spin moment": 0.0, "spin moment of Gd": 7.01}, "volume_above_measured_percent": 1.4, "vCPU_hours": 13, "longest_run": "Our DFT code, r²SCAN0 single point (20 atoms, 18 k-points, spin-polarised): 12 min on 16 vCPUs (Intel Xeon)"}, {"method": "r²SCANh", "program": "our DFT code", "qualified_as": {"magnetic order": "undecided", "net spin moment": "in its own antiferromagnetic order"}, "values": {"magnetic order": "antiferromagnetic", "net spin moment": 0.0, "spin moment of Gd": 7.0}, "volume_above_measured_percent": 1.5, "vCPU_hours": 9.3, "longest_run": "Our DFT code, r²SCANh single point (20 atoms, 18 k-points, spin-polarised): 10 min on 16 vCPUs (Intel Xeon)"}]}, "without_a_value": [{"methods": ["SCAN in VASP"], "why": "Our set-up doesn't run it."}, {"methods": ["revTPSS in VASP"], "why": "Our set-up doesn't run it."}, {"methods": ["MS2 in VASP"], "why": "Our set-up doesn't run it."}, {"methods": ["r²SCAN-L in VASP"], "why": "Our set-up doesn't run it."}, {"methods": ["OFR2 in VASP"], "why": "Our set-up doesn't run it."}], "notes_on_the_results": {"notes_on_several_methods": [{"methods": ["AM05", "PBE in VASP 6.6.1", "PBEsol in VASP 6.6.1", "optB86b-vdW", "optB88-vdW", "rev-vdW-DF2", "vdW-DF-cx", "vdW-DF2", "vdW-DF3-opt2"], "note": "The order that is lowest in the list has no final run to set against this one, so the pattern of the opposed spins is in doubt."}]}}